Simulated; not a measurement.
{"formula": "YAlTeO6", "space_group": "P-31c", "property": "point defect", "of": {"defect": "Y vacancy"}, "method": {"name": "HSE06 supercell at one k-point, with the atoms held where r²SCAN left them after a search in PBEsol, and corrected for its size", "program": "VASP 6.6.1, with our DFT code for the band gap and the permittivities, and pydefect 0.10.1 for the correction", "known_error": "This sort of defect wasn't checked systematically, but donors' levels deeper than 0.1 eV were 0.3 eV from measured ones on average, and anion vacancies' 0.5 eV; it binds localised holes less deeply than our study in r²SCAN, by up to 2 eV in the widest gaps."}, "notes": ["Charges from +3 to −3 were calculated, in a supercell of 72 atoms whose images lie 9.8 Å apart. There, at one mean-value k-point, away from Γ, VASP relaxed 43 defect structures with PBEsol, and then, with r²SCAN, the best at each charge that the defect held. A relaxation stops, often at its first step in the second functional, once it is predicted to gain under 4 meV more in the first or 8 meV in the second, and that gain is counted. One that runs out of steps may have up to 50 meV left. The size correction (after Kumagai and Oba) uses a static permittivity of 11.0 to 12.0 by axis.", "VASP then ran HSE06 on seven of the defect's structures and on the perfect cell, with the atoms held. Those are the states that were stable in r²SCAN or might become so, and the hybrid hasn't tested any other charge. The valence-band top is the perfect cell's highest level, moved by r²SCAN's step from its k-point to the true top, and the gap of 5.6 eV is HSE06's by our DFT code. These values leave out spin–orbit coupling, which hardly changes the ground state's gap.", "The remaining notes are on the crystal's structure and ground state.", "The gap in r²SCAN is typically 20 to 30% too narrow, by our tests."], "caution": "Some of these results are doubtful; see the notes after them.", "structure": {"cell": {"a": 5.017, "c": 9.79}, "sites": [["Y", "2b", 0, 0, 0], ["Al", "2c", "1/3", "2/3", 0.25], ["Te", "2d", "2/3", "1/3", 0.25], ["O", "12i", 0.002, 0.3666, 0.1421]], "relaxed_in": "r²SCAN", "starting_structure": "a calculated one from the Alexandria database"}, "values": {"stable_charges": null, "transition_levels": null}, "ground_state": {"method": "r²SCAN", "program": "our DFT code", "energy_above_hull_meV_per_atom": 0, "magnetic_order": "none"}, "notes_on_the_results": {"notes": ["Its levels in HSE06 aren't settled, since not every run finished soundly.", "Counting from the valence-band top, the study from r²SCAN's energies, in the same gap, has (+3/+2) at 0.70 eV; (+2/+1) at 1.06 eV; (+1/−2) unsettled at 1.70 eV; (−2/−3) at 2.43 eV. That study's energy at a charge of −2 isn't plain r²SCAN's, whose self-interaction tends to spread a carrier. The trapped hole's energy is taken from its orbital, as calculated in the same structure without that carrier. Not all of that study's levels are settled.", "These further numbers aren't settled. By HSE06's own states, at +3, +2, +1, 0, −2 and −3, (+3/+2) lies 0.79 eV above the valence-band top, (+2/+1) lies 1.07 eV above the valence-band top, the metastable (−2/−3) lies 1.87 eV above the valence-band top and (+1/−3) lies 1.88 eV above the valence-band top."]}, "run_times": {"this_property": ["Our DFT code, r²SCAN single point (18 atoms, 48 k-points): 6 s on 4 vCPUs (Intel Xeon 6975P-C).", "Our DFT code, HSE06 single point with band energies (18 atoms, 32 k-points, bands at 1 k-point): 27 s on 16 vCPUs (AMD EPYC).", "Our DFT code, r²SCAN single point with band energies (18 atoms, 108 k-points, bands at 4 k-points): 12 s on 4 vCPUs (Intel Xeon 6975P-C).", "Our DFT code, r²SCAN DFPT Γ-point phonons, permittivity and Born charges with their ground state (18 atoms, 48 k-points, further k-points of its own for the field's response): 51 s on 4 vCPUs (AMD EPYC 9R45).", "pydefect, finite-size charge corrections, 57 runs: 1 to 4 s each on 4 vCPUs, summing to 2.2 min.", "Its runs, timed or not, include those on the perfect crystal, and the semilocal search for the defect's structures."]}}